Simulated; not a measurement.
{"formula": "La3TaN4", "space_group": "Pmn2_1", "property": "Bader charges", "method": {"name": "r²SCAN, with Bader's analysis of the density", "program": "our DFT code", "known_error": "In our tests on over 100 crystals, our DFT code's and VASP's mean charges of an element differed by 0.01 e in the median, and by about 0.3 e at most, in perchlorates, where our DFT code's match a calculation with all the electrons."}, "notes": ["Sites are numbered by element in the order of the structure's list, and are given only where an element's atoms differ by 0.05 e or more.", "A Bader charge is not an oxidation state: in a salt it's usually smaller, and in an alloy it also counts how the atoms share the space.", "Our own script averages the atoms' charges, and gives any maximum of the density on a bond between two like atoms of a non-metal or metalloid to those atoms.", "Electrons between the atoms, as in an electride, count as an atom's unless the density has a maximum there.", "The values leave out spin–orbit coupling.", "The remaining notes are on the crystal's structure and ground state.", "r²SCAN can give a metal moments that are too large, or that the real one lacks, and can choose the wrong order."], "caution": "The crystal's structure or ground state is in some doubt; see the notes after the results.", "values": {"mean_charges_e": {"La": 1.56, "Ta": 2.35, "N": -1.76}, "charges_of_unlike_sites_e": {"La1": 1.51, "La2": 1.59, "N1": -1.78, "N2": -1.69, "N3": -1.79}, "mean_basin_volumes_Å3": {"La": 24.2, "Ta": 13.0, "N": 17.4}}, "structure": {"cell": {"a": 7.842, "b": 7.125, "c": 5.548}, "sites": [["La", "2a", 0, 0.1561, 0], ["La", "4b", 0.2497, 0.347, 0.4975], ["Ta", "2a", 0, 0.835, 0.5361], ["N", "2a", 0, 0.1085, 0.4709], ["N", "2a", 0, 0.832, 0.884], ["N", "4b", 0.2139, 0.703, 0.4597]], "relaxed_in": "r²SCAN", "starting_structure": "a calculated one from the Alexandria database"}, "ground_state": {"method": "r²SCAN", "program": "our DFT code", "energy_above_hull_meV_per_atom": 56, "magnetic_order": "ferromagnetic", "kind_of_order_is_decided_in_this_method": false}, "notes_on_the_results": {"notes": ["The remaining notes are on the crystal's structure and ground state.", "The magnetic order is undecided, since a rougher run with opposed spins, which are slight within the atomic spheres, ended near or below parallel spins and wasn't followed up."]}, "run_times": {"this_property": ["Our DFT code, r²SCAN single point with Bader charges (16 atoms, 280 k-points, spin-polarised): 95 s on 16 vCPUs (AMD EPYC)."]}}